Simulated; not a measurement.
{"formula": "Fe3O2F4", "space_group": "Cmmm", "property": "band gap", "method": {"name": "HSE06, without phonons or spin–orbit coupling", "program": "dft", "known_error": "In our tests on 44 magnetic insulators of 3d metals, HSE06 missed the measured gap, mostly an edge of absorption, by 0.7 eV on average, and was usually too wide."}, "notes": ["The least direct gap is taken within one spin.", "Coordinates of k are in the reciprocal axes of the conventional cell.", "The remaining notes are on the crystal's structure and ground state.", "r²SCAN+U can choose the wrong magnetic order, or give one to a crystal that really has none."], "caution": "The crystal's structure or ground state is in some doubt; see the notes after the results.", "structure": {"cell": {"a": 6.524, "b": 20.107, "c": 3.083}, "sites": [["Fe", "2a", 0, 0, 0], ["Fe", "2c", 0.5, 0, 0.5], ["Fe", "4i", 0, 0.325, 0], ["Fe", "4j", 0, 0.1725, 0.5], ["O", "4g", 0.2965, 0, 0], ["O", "4j", 0, 0.2684, 0.5], ["F", "4j", 0, 0.0672, 0.5], ["F", "4j", 0, 0.3964, 0.5], ["F", "8p", 0.2065, 0.1594, 0]], "relaxed_in": "r²SCAN+U (U = 2.5 eV on Fe)", "starting_structure": "a calculated one from the Materials Project"}, "values": {"band_gap_eV": 1.42, "gap_type": "between opposite spins", "valence_top_at": "zone-boundary point k = (0.5, 0.5, 0.5)", "conduction_bottom_at": "zone-boundary point k = (0, 1, 0)", "least_direct_gap_eV": 1.96, "least_direct_gap_at": "zone-boundary point k = (0.5, 0.5, 0)", "sizes_of_the_largest_moments_within_atomic_spheres_μB": {"Fe": 4.07, "O": 0.25}}, "ground_state": {"method": "r²SCAN+U", "program": "dft", "energy_above_hull_meV_per_atom": 58, "band_gap_eV": 0.9, "magnetic_order": "ferrimagnetic"}, "notes_on_the_results": {"notes": ["The valence top is in the majority spin, and the conduction bottom in the other.", "The remaining notes are on the crystal's structure and ground state.", "Another structure of this formula, one from the Materials Project in space group C2, lies 22 meV per atom below the crystal."]}, "run_times": {"this_property": ["HSE06 single point with band energies (18 atoms, 49 k-points, bands at 7 k-points, spin-polarised): 82 s on 16 vCPUs (Intel Xeon)."]}}